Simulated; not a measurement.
{"formula": "Sr4AgF10", "space_group": "R-3m", "property": "electric field gradients and quadrupole couplings", "method": {"name": "r²SCAN", "program": "dft", "known_error": "In our tests on 74 crystals, none a known magnet or with a U, 83 quadrupole couplings lay typically 10% from the measured ones, but small ones can be far off, and in four salts with nearly degenerate d orbitals Fe's Mössbauer splittings were mostly 1.6 to 3 times too large."}, "notes": ["The gradients are for atoms at rest. Vzz is the tensor's principal value of largest size. A coupling is the size of eQVzz/h, for the isotope's tabulated quadrupole moment Q (Stone, IAEA, INDC(NDS)-0833, 2021). A site's number counts its element's sites in the structure's order.", "The gradients are those of the magnetic state, whose order, uneven filling of the orbitals or slight distortion can give a site a gradient or an asymmetry that the structure's symmetry forbids. Where it makes a site's atoms differ, the largest is given. An NQR line leaves out the hyperfine field of that order, which would split it.", "The remaining notes are on the crystal's structure and ground state.", "r²SCAN can choose the wrong magnetic order, or give one to a crystal that really has none."], "caution": "The crystal's structure or ground state is in some doubt; see the notes after the results.", "structure": {"cell": {"a": 4.109, "c": 47.955}, "sites": [["Ag", "3a", 0, 0, 0], ["Sr", "6c", 0, 0, 0.2014], ["Sr", "6c", 0, 0, 0.3954], ["F", "6c", 0, 0, 0.0443], ["F", "6c", 0, 0, 0.1492], ["F", "6c", 0, 0, 0.2538], ["F", "6c", 0, 0, 0.3462], ["F", "6c", 0, 0, 0.4481]], "relaxed_in": "r²SCAN", "starting_structure": "a calculated one from the Alexandria database"}, "values": {"sites": {"Ag": {"Vzz_1e21_V_per_m2": 28.6, "asymmetry": 0.0}, "Sr1": {"Vzz_1e21_V_per_m2": 0.078, "asymmetry": 0.0, "Vzz_axis": "along c (towards a neighbouring F)", "isotope": "87Sr", "quadrupole_coupling_size_MHz": 0.573, "highest_NQR_line_MHz": 0.095}, "Sr2": {"Vzz_1e21_V_per_m2": -4.45, "asymmetry": 0.0, "Vzz_axis": "along c (towards a neighbouring F)", "isotope": "87Sr", "quadrupole_coupling_size_MHz": 32.8, "highest_NQR_line_MHz": 5.46}, "F1": {"Vzz_1e21_V_per_m2": 9.36, "asymmetry": 0.0}, "F2": {"Vzz_1e21_V_per_m2": 0.0}, "F3": {"Vzz_1e21_V_per_m2": -0.26, "asymmetry": 0.0}, "F4": {"Vzz_1e21_V_per_m2": -2.68, "asymmetry": 0.0}, "F5": {"Vzz_1e21_V_per_m2": -0.149, "asymmetry": 0.0}}}, "ground_state": {"method": "r²SCAN", "program": "dft", "energy_above_hull_meV_per_atom": 47, "magnetic_order": "ferromagnetic", "kind_of_order_is_decided_in_this_method": false}, "notes_on_the_results": {"notes": ["At F2, Vzz is under 0.005 in size, and is counted as zero.", "The remaining notes are on the crystal's structure and ground state.", "The magnetic order is undecided, since the lowest states are too close to rank with confidence.", "Without a U, the gap in r²SCAN of a compound with moments on an open d shell can be several times too narrow."]}, "run_times": {"this_property": ["r²SCAN single point with electric field gradients (15 atoms, 512 k-points, spin-polarised): 34 s on 16 vCPUs (AMD EPYC)."]}}